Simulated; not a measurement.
{"formula": "AgP10", "space_group": "P-1", "property": "relaxed structure and formation energy", "method": {"name": "r²SCAN+rVV10", "program": "dft", "known_error": "On layered crystals in our tests, it missed measured formation enthalpies by 0.08 eV per atom and volumes by 1.9% on average. Its competing phases and elements may have used any of our builds. Put on one zero, their energies agreed within 0.13 meV per atom in nine of ten, but about one magnetic run in fifty ended in another state."}, "notes": ["A learned potential took the relaxation's first steps, and DFT finished it. No distortion of lower symmetry was looked for, except any that an order of spins or orbitals brings, so the crystal may be unstable against one.", "The hull is built from a list of measured and predicted phases of these elements, in the same method. Most of those were relaxed by a learned potential and then loosely by DFT, which in a few left the potential's cell as it was.", "In our tests the cohesive energies of 22 transition metals missed by 0.4 eV per atom on average, and a compound carries its elements' errors in proportion.", "A label such as Ag1 counts that element's sites, in the structure's order.", "The formation energy is relative to fcc Ag and black P (measured enthalpies usually start from red P or else from white P, which lies higher).", "Our list of phases has no other structure of this formula, so none was compared.", "The gap in r²SCAN+rVV10 is typically 20 to 30% too narrow, by our tests."], "values": {"formation_energy_eV_per_atom": -0.015, "energy_above_hull_meV_per_atom": 4, "cohesive_energy_eV_per_atom": 3.53, "band_gap_eV": 1.17, "gap_is_direct": false, "least_direct_gap_eV": 1.23, "density_g_per_cm3": 2.9, "volume_Å3_per_atom": 21.75, "magnetic_order": "none", "dimensions_of_bonding": 2, "is_polar": false, "nearest_neighbours_Å": {"P–P": 2.15, "Ag–P": 2.45}, "neighbours": {"Ag1 and Ag2": "4 P at 2.45 to 2.52 Å [AgP₄, with angles of 92 to 124°]", "P1, P2, P6, P7, P13, P14, P15 and P19": "3 P at 2.19 to 2.32 Å", "P3, P4, P18 and P20": "3 P at 2.15 to 2.24 Å and 1 Ag at 2.45 to 2.47 Å", "P5 and P8": "3 P at 2.20 to 2.32 Å", "P9": "3 P (2 at 2.25 and 1 at 2.32 Å)", "P10": "3 P (2 at 2.23 and 1 at 2.32 Å) and 1 Ag at 2.52 Å", "P11": "2 P at 2.15 and 2.16 Å (93° apart) and 1 Ag at 2.48 Å", "P12": "2 P at 2.15 Å (96° apart) and 2 Ag at 2.48 and 2.51 Å", "P16 and P17": "3 P at 2.19 to 2.25 Å"}, "shortest_distances_of_other_pairs_Å": {"Ag–Ag": 3.96}, "lowest_mixture_of_other_formulas": [{"formula": "P", "share_of_atoms": 0.576}, {"formula": "Ag3P11", "space_group": "Cm", "share_of_atoms": 0.424, "formation_energy_eV_per_atom": -0.044, "structure_is_from": "the Materials Project"}], "energy_above_that_mixture_meV_per_atom": 4}, "structure": {"cell": {"a": 7.45, "b": 11.7, "c": 12.007, "alpha": 67.09, "beta": 83.94, "gamma": 84.68}, "sites": [["Ag", "2i", 0.2275, 0.1263, 0.4631], ["Ag", "2i", 0.2226, 0.8252, 0.7658], ["P", "2i", 0.0644, 0.3094, 0.9142], ["P", "2i", 0.0625, 0.5402, 0.686], ["P", "2i", 0.0729, 0.8213, 0.4548], ["P", "2i", 0.0796, 0.0905, 0.1885], ["P", "2i", 0.1712, 0.8885, 0.2583], ["P", "2i", 0.1759, 0.6246, 0.497], ["P", "2i", 0.1811, 0.1189, -0.0008], ["P", "2i", 0.1919, 0.3515, 0.7296], ["P", "2i", 0.2227, 0.4265, 0.9752], ["P", "2i", 0.2304, 0.5996, 0.7952], ["P", "2i", 0.2482, 0.2005, 0.2389], ["P", "2i", 0.2459, 0.896, 0.5387], ["P", "2i", 0.4679, 0.9012, 0.2655], ["P", "2i", 0.4712, 0.6367, 0.5131], ["P", "2i", 0.4781, 0.1425, 0.006], ["P", "2i", 0.4974, 0.4269, 0.2912], ["P", "2i", 0.5021, 0.6556, 0.0583], ["P", "2i", 0.5042, 0.1617, 0.5359], ["P", "2i", 0.4915, 0.3743, 0.7497], ["P", "2i", 0.5055, 0.893, 0.8004]], "relaxed_in": "r²SCAN+rVV10", "before_relaxation": {"source": "a guess, made by putting other elements into another crystal's structure, and relaxing or resizing it with learned potentials", "space_group": "P-1", "cell": {"a": 7.626, "b": 12.299, "c": 12.631, "alpha": 63.18, "beta": 82.22, "gamma": 82.32}, "sites": [["Ag", "2i", 0.2252, 0.1248, 0.4684], ["Ag", "2i", 0.2248, 0.8273, 0.7604], ["P", "2i", 0.0802, 0.3277, 0.9253], ["P", "2i", 0.0815, 0.5556, 0.6951], ["P", "2i", 0.0861, 0.833, 0.462], ["P", "2i", 0.0889, 0.1028, 0.2005], ["P", "2i", 0.1807, 0.9033, 0.2693], ["P", "2i", 0.1875, 0.6403, 0.5075], ["P", "2i", 0.1877, 0.1364, 0.0156], ["P", "2i", 0.2004, 0.3675, 0.7436], ["P", "2i", 0.247, 0.4325, 0.9745], ["P", "2i", 0.2541, 0.6049, 0.7934], ["P", "2i", 0.2589, 0.1994, 0.2466], ["P", "2i", 0.2601, 0.8989, 0.5377], ["P", "2i", 0.4726, 0.9075, 0.2715], ["P", "2i", 0.4789, 0.6441, 0.5162], ["P", "2i", 0.4803, 0.1477, 0.0172], ["P", "2i", 0.4838, 0.4289, 0.2935], ["P", "2i", 0.4886, 0.6558, 0.0601], ["P", "2i", 0.4952, 0.1607, 0.5352], ["P", "2i", 0.4961, 0.3779, 0.7544], ["P", "2i", 0.4995, 0.8918, 0.7954]]}}, "notes_on_the_results": {"notes": ["Through its 4 P, each Ag shares a corner with 1 Ag (Ag–P–Ag 105°).", "The strongest bonds, judged by their lengths, form layers, and the shortest contact between those is P–P at 3.19 Å.", "The relaxed crystal is itself among the listed phases, one built by analogy with a form of CuP₁₀.", "No moments survive from a start with parallel spins.", "The band gap is indirect, from a point near k = (0.03, 0.08, −0.24) to a point near k = (0.36, 0.15, −0.37). At their nearest, the two edges' k-points lie 0.29 Å⁻¹ apart. The least direct gap lies at a point near k = (0.25, 0.15, −0.33). Here k is in the reciprocal axes of the conventional cell."]}, "run_times": {"relaxation_and_ground_state": ["The learned potential PET-MAD, first guess at the structure, which DFT may not use (44 atoms): 13 s on 4 vCPUs (AMD EPYC).", "r²SCAN+rVV10 single point (44 atoms, 12 k-points, spin-polarised): 17 s on 16 vCPUs (AMD EPYC).", "r²SCAN+rVV10 relaxation, 3 runs (44 atoms): from 14 s (12 k-points, 2 steps) to 36 s (45 k-points, 4 steps) on 16 vCPUs (AMD EPYC), summing to 82 s.", "r²SCAN+rVV10 single point with band energies, 4 runs (44 atoms, 12 k-points): from 21 s (bands at 30 k-points) to 57 s (bands at 107 k-points) on 16 vCPUs (AMD EPYC), summing to 2.8 min.", "Together these used 72 vCPU-minutes."]}}